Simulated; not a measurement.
{"formula": "MnGaAlO4", "space_group": "Cmcm", "property": "magnetocrystalline anisotropy and orbital moments", "method": {"name": "r²SCAN with spin–orbit coupling, in the projected form, by second variation, without the spins' canting", "program": "dft", "known_error": "On insulators with first-row d³ or high-spin d⁵ ions in our tests, it missed the measured anisotropy by up to 0.35 meV per magnetic atom. On eight of those in the DFT code, second variation missed by up to 0.13 meV, which was half of that crystal's measured value, and gave the wrong sign for one with a tiny anisotropy. r²SCAN has no unique form for spins that can tilt. On 60 random magnets with small cells, in the DFT code but with older PAW data and coarser k-meshes, the spin–orbit part in its multicollinear form, which we trust less, differed from the projected form's by a median of 21%, and had the other sign for 6."}, "notes": ["These values belong to the calculated collinear order, which may well not be the real one, and another order would have others.", "Spin–orbit coupling is added to the collinear state by second variation. In r²SCAN the spin moments within atomic spheres are Mn ±4.24 μB. This calculation leaves out the U, so its moments and gap differ from the ground state's. Without spin–orbit coupling, and on a rough k-mesh, the gap is about 1.3 eV.", "The anisotropy is for 0 K, and includes the dipolar energy.", "The remaining notes are on the crystal's structure and ground state.", "In our tests on oxides of divalent Mn or Ni, the gap in r²SCAN with a U was mostly too narrow, by up to 1.8 eV.", "r²SCAN+U can choose the wrong magnetic order, or give one to a crystal that really has none."], "caution": "Some of these results are doubtful; see the notes after them.", "structure": {"cell": {"a": 5.855, "b": 8.893, "c": 6.055}, "sites": [["Mn", "4a", 0, 0, 0], ["Ga", "4c", 0, 0.3493, 0.25], ["Al", "4c", 0, 0.6462, 0.25], ["O", "8f", 0, 0.2448, 0.5089], ["O", "8g", 0.2229, 0.506, 0.25]], "relaxed_in": "r²SCAN+U (U = 1.7 eV on Mn)", "starting_structure": "a calculated one from the Alexandria database"}, "values": {"anisotropy_constant_MJ_per_m3": 0.056, "anisotropy_energy_meV_per_magnetic_atom": 0.027, "easy_axis": "b", "hard_axis": "c", "direction_is_clear_of_the_known_error": false}, "ground_state": {"method": "r²SCAN+U", "program": "dft", "energy_above_hull_meV_per_atom": 106, "magnetic_order": "antiferromagnetic"}, "notes_on_the_results": {"notes": ["In the calculated order, spins are opposed in all of the Mn–Mn pairs at 3.03 Å. The real crystal's pattern can be another.", "The easiest direction comes out as b. Spins along a cost 0.0275 meV per magnetic atom more, and along c, the hardest, 0.1642. The barrier between the first two is K = 0.056 MJ/m³. K is less than semilocal functionals usually miss by in an insulator, so which direction is easier isn't settled.", "In meV per magnetic atom, the energy along a less that along b is made of +0.0219 from spin–orbit coupling in second variation and +0.0056 from the dipolar fields between the atoms (without a sample's shape). Half the change in each element's spin–orbit energy is Mn +0.0152, Ga +0.0036, Al +0.0003, O +0.0027. That splits what two elements cause together equally between them, and would add up to the first part if second order were exact.", "Orbital moments projected on orthogonalised (Löwdin) atomic orbitals are all under 0.002 μB.", "The dipolar part is summed over the spin density of the run without spin–orbit coupling. It leaves out each atom's field on itself, taking an atom to be all the points that lie nearest to it. With touching spheres as the atoms, it would be +0.0054 meV per magnetic atom, in place of +0.0056.", "In its projected form, r²SCAN sees the spin density only along the direction that is being tested, so a tilt of the spins away from that direction has no exchange field. Symmetry lets the spins cant when they lie along some of these directions. The projected form leaves out the energy of that canting, which can exceed the whole anisotropy, and reverse its sign. Second variation in the multicollinear form, which includes canting but can also give an ion a false anisotropy, above all one of spin ½, would make the whole energy along a less that along b +0.0299 meV per magnetic atom, in place of +0.0275.", "The finest k-mesh has 512 points, with a smearing of 0.05 eV. The directions are compared by their free energies at that smearing. The PAW data and the cutoff, of 594 eV, are the defaults of the DFT code."]}, "run_times": {"this_property": ["r²SCAN single point (14 atoms, 64 k-points, spin-polarised): 23 s on 4 vCPUs (Intel Xeon).", "NumPy and SciPy, dipolar sum over the spin density: 14 s on 4 vCPUs (Intel Xeon).", "r²SCAN single point with force-theorem magnetic anisotropy, continued from the converged state, 3 runs (14 atoms, 64 k-points, spin-polarised): from 1.9 min to 6.9 min (512-point k-mesh for the non-self-consistent bands) on 4 vCPUs (Intel Xeon), summing to 14 min.", "Together these used 57 vCPU-minutes."]}}